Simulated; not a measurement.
{"formula": "LuAl(BO3)2", "space_group": "R-3", "property": "relaxed structure and formation energy", "method": {"name": "r²SCAN", "program": "dft", "known_error": "On oxides and halides in our tests, it missed measured formation enthalpies by 0.07 eV per atom and volumes by 1% on average. Its competing phases and elements may have used any of our builds. Put on one zero, their energies agreed within 0.13 meV per atom in nine of ten, but about one magnetic run in fifty ended in another state."}, "notes": ["A learned potential took the relaxation's first steps, and DFT finished it. No distortion of lower symmetry was looked for, except any that an order of spins or orbitals brings, so the crystal may be unstable against one.", "The hull is built from a list of measured and predicted phases of these elements, in the same method. Most of those were relaxed by a learned potential and then loosely by DFT, which in a few left the potential's cell as it was.", "Our list of phases has no other structure of this formula, so none was compared.", "The gap in r²SCAN is typically 20 to 30% too narrow, by our tests."], "structure": {"cell": {"a": 4.672, "c": 15.041}, "sites": [["Lu", "3a", 0, 0, 0], ["Al", "3b", 0, 0, 0.5], ["B", "6c", 0, 0, 0.239], ["O", "18f", 0.0227, 0.3917, 0.9085]], "relaxed_in": "r²SCAN", "before_relaxation": {"source": "a calculated one, made by putting other elements into a structure from the Materials Project or the Crystallography Open Database and relaxing it with the learned potential PET-OMat", "space_group": "R-3", "cell": {"a": 4.699, "c": 15.121}, "sites": [["Lu", "3a", 0, 0, 0], ["Al", "3b", 0, 0, 0.5], ["B", "6c", 0, 0, 0.2392], ["O", "18f", 0.0235, 0.3891, 0.9089]]}}, "values": {"formation_energy_eV_per_atom": -3.146, "energy_above_hull_meV_per_atom": 10, "cohesive_energy_eV_per_atom": 6.88, "band_gap_eV": 6.49, "gap_is_direct": false, "least_direct_gap_eV": 6.54, "density_g_per_cm3": 5.6, "volume_Å3_per_atom": 9.48, "magnetic_order": "none", "dimensions_of_bonding": 3, "is_polar": false, "nearest_neighbours_Å": {"B–O": 1.38, "Al–O": 1.91, "Lu–O": 2.25}, "neighbours": {"Lu": "6 O at 2.25 Å [LuO₆ octahedron, angles 86 to 94°]", "Al": "6 O at 1.91 Å [AlO₆ octahedron]", "B": "3 O at 1.38 Å", "O": "1 B at 1.38 Å, 1 Al at 1.91 Å (B–O–Al 123°) and 1 Lu at 2.25 Å"}, "shortest_distances_of_other_pairs_Å": {"Lu–Al": 3.68}, "lowest_mixture_of_other_formulas": [{"formula": "LuAl3(BO3)4", "space_group": "R32", "share_of_atoms": 0.667, "formation_energy_eV_per_atom": -3.067, "structure_is_by_analogy": true}, {"formula": "LuBO3", "space_group": "C2/c", "share_of_atoms": 0.333, "formation_energy_eV_per_atom": -3.334, "structure_is_by_analogy": true}], "energy_above_that_mixture_meV_per_atom": 10}, "notes_on_the_results": {"notes": ["Through its 6 O, Lu shares corners with 6 Al and 6 B. Through its 6 O, Al shares corners with 6 Lu and 6 B. Through its 3 O, B shares corners with 3 Lu and 3 Al.", "The formation energy is relative to hcp Lu (ferromagnetic in r²SCAN, unlike the real metal; the moments lower that metal by about 25 meV per Lu atom), fcc Al, α-rhombohedral B and O₂ molecules.", "No moments survive from a start with parallel spins.", "The band gap is indirect, from a point near k = (0.53, −0.11, 0.78) to the zone-boundary point k = (0, 0.5, 1). The least direct gap lies at the zone-boundary point k = (0, 0.5, 1). Here k is in the reciprocal axes of the conventional cell."]}, "run_times": {"relaxation_and_ground_state": ["The learned potential PET-MAD, first guess at the structure, which DFT may not use (10 atoms): 12 s on 4 vCPUs (Intel Xeon).", "r²SCAN single point, 2 runs (10 atoms): 5 s (448 k-points) and 10 s (100 k-points, spin-polarised) on 4 vCPUs (Intel Xeon).", "r²SCAN relaxation (10 atoms, 100 k-points, 6 steps): 6 s on 4 vCPUs (Intel Xeon 6975P-C).", "r²SCAN single point with band energies, 3 runs (10 atoms, 100 k-points): from 6 s (bands at 19 k-points) to 13 s (bands at 80 k-points) on 4 vCPUs (Intel Xeon), summing to 30 s.", "Together these used 4.2 vCPU-minutes."]}}